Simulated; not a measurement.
{"formula": "La3MgGa2", "space_group": "P4/mmm", "property": "Bader charges", "method": {"name": "r²SCAN, with Bader's analysis of the density", "program": "our DFT code", "known_error": "In our tests on over 100 crystals, our DFT code's and VASP's mean charges of an element differed by 0.01 e in the median, and by about 0.3 e at most, in perchlorates, where our DFT code's match a calculation with all the electrons."}, "notes": ["Sites are numbered by element in the order of the structure's list, and are given only where an element's atoms differ by 0.05 e or more.", "A Bader charge is not an oxidation state: in a salt it's usually smaller, and in an alloy it also counts how the atoms share the space.", "Our own script averages the atoms' charges, and gives any maximum of the density on a bond between two like atoms of a non-metal or metalloid to those atoms.", "Electrons between the atoms, as in an electride, count as an atom's unless the density has a maximum there."], "caution": "The crystal's structure or ground state is in some doubt; see the notes after the results.", "structure": {"cell": {"a": 3.792, "c": 11.855}, "sites": [["La", "1a", 0, 0, 0], ["La", "2g", 0, 0, 0.3139], ["Mg", "1d", 0.5, 0.5, 0.5], ["Ga", "2h", 0.5, 0.5, 0.1652]], "relaxed_in": "r²SCAN", "starting_structure": "a calculated one from the Alexandria database"}, "values": {"mean_charges_e": {"La": 1.07, "Mg": -0.46, "Ga": -1.37}, "charges_of_unlike_sites_e": {"La1": 1.21, "La2": 0.99}, "mean_basin_volumes_Å3": {"La": 26.9, "Mg": 28.8, "Ga": 30.4}}, "ground_state": {"method": "r²SCAN", "program": "our DFT code", "energy_above_hull_meV_per_atom": 71, "magnetic_order": "none"}, "notes_on_the_results": {"notes": ["The remaining notes are on the crystal's structure and ground state.", "Another structure of this formula, one from Alexandria in space group P-3m1, lies 10 meV per atom below the crystal."]}, "run_times": {"this_property": ["Our DFT code, r²SCAN single point with Bader charges (6 atoms, 486 k-points): 16 s on 4 vCPUs (AMD EPYC)."]}}